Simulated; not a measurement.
{"material": "Al₀.₁₂₅Ga₀.₈₇₅N/In₀.₁₈₇₅Al₀.₈₁₂₅N on GaN(0001)", "family": "junctions of wurtzite nitrides and oxides", "design": {"substrate": "GaN", "face": "0001", "first": "Al0.125Ga0.875N", "second": "In0.1875Al0.8125N"}, "junction": "Al₀.₁₂₅Ga₀.₈₇₅N/In₀.₁₈₇₅Al₀.₈₁₂₅N on GaN(0001)", "substrate": "GaN", "face": "0001", "method": "VASP 6.6.1, with our DFT code for larger cells. Each layer is strained to the substrate's lattice and relaxed in r²SCAN+rVV10. Its band edges are HSE06's, plus the shift that spin–orbit coupling gives the valence edge in r²SCAN. A superlattice of the two, relaxed in r²SCAN, lines them up. An alloy's conduction edge is the centre of its lowest unfolded valley. For the second layer, our DFT code then relaxed the small cell and several random ones of 256 atoms in r²SCAN+rVV10, under the same strain, and calculated their levels in HSE06. The random cells' mean edges take the place of the small cell's. They are lined up with that cell by the mean potential at their atoms. The two programs' energies are matched at the small cell's highest filled and lowest empty levels, and our DFT code's unfolded weights are scaled to match VASP's in the small cell. The superlattice, the spin–orbit shift and the structures that are shown are the small cell's.", "check_against_measurements": {"summary": "Against ten measured wurtzite junctions, all with GaN or ZnO as one side, changes in the barrier for holes were worse than predicting none. That comes from ScAlN on GaN, which missed a second-hand value (Jin et al., 2020, as quoted by Lonergan et al., 2026) by 0.79 eV. Our DFT code gives the same barrier within 0.01, and the cause is unchecked. Scandium was left out of these rules after that was seen. The other nine missed by 0.07 on average, where their measured barriers average only 0.11 and none is over 0.25, so they miss the bar too. Of four barriers for electrons, two came out at about half the measured value, and one at over twice it. Larger barriers are unchecked, and the gaps weren't scored.", "properties": {"barrier for electrons": {"bar": "missed, with only four measured junctions against the six needed, which were 0.18 eV off on barriers that average 0.33", "least_change_taken_as_resolved": "0.35 eV"}, "barrier for holes": {"bar": "missed, with an error in a change of 0.25 eV, or 0.09 without one junction with scandium, where predicting no change has 0.17 and the bar is half of that", "least_change_taken_as_resolved": "0.35 eV"}}, "failed": {"barrier for holes, counting one junction with scandium, which was then left out of the family": "an error in a change of 0.25 eV, against a bar of 0.09 and 0.17 for predicting no change"}}, "limits": "The atoms are at rest and the interfaces abrupt. Each layer is taken as coherent and uniform, whether or not it could be grown so. This method's gaps are mostly too small, by up to about 0.3 eV in cubic III–V compounds, 0.5 in cubic II–VI ones and 0.9 in ZnO, so it can close a narrow gap that is really open. On this polar face the layers' polarisation gives them fields. The barriers are the steps at the interfaces, without those. In the second layer, the small cell lines indium up in a chain, which tends to lift and split its top valence levels. That is why the edges are from larger cells. The splitting and the structures that are shown, the superlattice's too, have the chain, and aren't the random alloy's. The random cells' standard errors are only from the scatter between them, and their edges aren't known to have converged with their size. In the second layer, the highest level of some random cells is a tail state with little of Γ's weight, and their band itself lies lower. The alloy of the first layer has only its small cell. An alloy's small cell can split its top valence bands without any strain, which lifts its valence edge. The small cell also mixes the valleys, so the conduction edge can lie 0.3 eV or more above the cell's lowest level, and is then uncertain by about 0.1. The line-up is the mean over two cuts of the alloy's cell, of which the first is shown. The check against measurements was made without the larger cells, so it doesn't test that step.", "definition": "A barrier is the step in energy that a carrier meets in passing from the first layer into the second, as the mean of the superlattice's two interfaces. For electrons it is the second layer's conduction edge less the first's, and for holes the first layer's valence edge less the second's.", "barriers_eV": {"HSE06": {"electrons": 0.153, "holes": 0.284}, "HSE06 with spin–orbit coupling": {"electrons": 0.153, "holes": 0.288}}, "alignment_as_calculated": "of type I, with both carriers in the first layer, though its smaller barrier is near enough to zero for the method's error to change the type", "fields_along_0001_in_the_superlattices_layers_MV_per_cm": [-1.2, 1.6], "first_layer": {"material": "Al0.125Ga0.875N", "cell": "one special quasirandom structure of 32 atoms", "unstrained_a_by_Vegards_law_A": 3.172, "mean_strain_in_plane_percent": 0.32, "strain_along_growth_axis_percent": -0.09, "mean_tensile_stress_in_plane_GPa": 1.6, "mean_bond_lengths_A": {"Al–N": 1.899, "Ga–N": 1.949}, "band_gap_eV": {"HSE06": 3.467, "HSE06 with spin–orbit coupling": 3.466}, "HSE06_valleys_above_conduction_edge_eV": {"Γ": [0.0], "U": [2.03, 2.03, 2.03], "K": [2.87], "M": [2.89, 2.9, 2.89]}, "r2SCAN_splitting_of_top_two_valence_bands_by_strain_and_the_cells_low_symmetry_eV": 0.006, "structure_before_relaxing": {"cell_A": [[6.364, 0.0, 0.0], [-3.182, 5.511, 0.0], [0.0, 0.0, 10.291]], "symbols": ["Al", "N", "Ga", "N", "Ga", "N", "Ga", "N", "Ga", "N", "Al", "N", "Ga", "N", "Ga", "N", "Ga", "N", "Ga", "N", "Ga", "N", "Ga", "N", "Ga", "N", "Ga", "N", "Ga", "N", "Ga", "N"], "positions_A": [[0.0, 1.837, 1.286], [0.0, 1.837, 3.216], [1.591, 0.919, 3.859], [1.591, 0.919, 0.643], [0.0, 1.837, 6.432], [0.0, 1.837, 8.361], [1.591, 0.919, 9.004], [1.591, 0.919, 5.788], [-1.591, 4.593, 1.286], [-1.591, 4.593, 3.216], [0.0, 3.674, 3.859], [0.0, 3.674, 0.643], [-1.591, 4.593, 6.432], [-1.591, 4.593, 8.361], [0.0, 3.674, 9.004], [0.0, 3.674, 5.788], [3.182, 1.837, 1.286], [3.182, 1.837, 3.216], [4.773, 0.919, 3.859], [4.773, 0.919, 0.643], [3.182, 1.837, 6.432], [3.182, 1.837, 8.361], [4.773, 0.919, 9.004], [4.773, 0.919, 5.788], [1.591, 4.593, 1.286], [1.591, 4.593, 3.216], [3.182, 3.674, 3.859], [3.182, 3.674, 0.643], [1.591, 4.593, 6.432], [1.591, 4.593, 8.361], [3.182, 3.674, 9.004], [3.182, 3.674, 5.788]]}, "structure_after_relaxing": {"cell_A": [[6.364, 0.0, 0.0], [-3.182, 5.511, 0.0], [0.0, 0.0, 10.3]], "symbols": ["Al", "N", "Ga", "N", "Ga", "N", "Ga", "N", "Ga", "N", "Al", "N", "Ga", "N", "Ga", "N", "Ga", "N", "Ga", "N", "Ga", "N", "Ga", "N", "Ga", "N", "Ga", "N", "Ga", "N", "Ga", "N"], "positions_A": [[0.0, 1.84, 1.289], [-0.0, 1.879, 3.19], [1.584, 0.922, 3.846], [1.553, 0.937, 0.676], [0.0, 1.844, 6.422], [-0.0, 1.839, 8.37], [1.587, 0.919, 9.016], [1.589, 0.919, 5.796], [-1.587, 4.592, 1.289], [-1.556, 4.574, 3.244], [-0.0, 3.668, 3.84], [0.0, 3.633, 0.67], [-1.582, 4.589, 6.421], [-1.586, 4.593, 8.376], [-0.0, 3.671, 9.018], [-0.0, 3.671, 5.739], [3.182, 1.836, 1.28], [3.182, 1.838, 3.225], [4.78, 0.922, 3.846], [4.811, 0.937, 0.676], [3.182, 1.835, 6.431], [3.182, 1.834, 8.385], [4.777, 0.919, 9.016], [4.775, 0.919, 5.796], [1.587, 4.592, 1.289], [1.556, 4.574, 3.244], [3.182, 3.676, 3.855], [3.182, 3.677, 0.654], [1.582, 4.589, 6.421], [1.586, 4.593, 8.376], [3.182, 3.676, 9.005], [3.182, 3.674, 5.805]]}}, "second_layer": {"material": "In0.1875Al0.8125N", "cell": "one special quasirandom structure of 32 atoms, and 12 random cells of 256 for its edges", "unstrained_a_by_Vegards_law_A": 3.184, "mean_strain_in_plane_percent": -0.06, "strain_along_growth_axis_percent": 0.4, "mean_tensile_stress_in_plane_GPa": 0.3, "mean_bond_lengths_A": {"Al–N": 1.908, "In–N": 2.101}, "band_gap_eV": {"HSE06": 3.904, "HSE06 with spin–orbit coupling": 3.908}, "standard_errors_of_the_random_cells_mean_eV": {"valence_edge": 0.02, "conduction_edge": 0.005, "gap": 0.024}, "small_cells_HSE06_valleys_above_its_own_conduction_edge_eV": {"Γ": [0.0], "U": [1.66, 1.71, 1.66], "K": [2.11], "M": [2.46, 2.54, 2.46]}, "small_cells_r2SCAN_splitting_of_top_two_valence_bands_by_strain_and_its_low_symmetry_eV": 0.318, "small_cells_own_highest_level_above_the_valence_edge_eV": 0.244, "structure_before_relaxing": {"cell_A": [[6.364, 0.0, 0.0], [-3.182, 5.511, 0.0], [0.0, 0.0, 10.224]], "symbols": ["In", "N", "Al", "N", "Al", "N", "Al", "N", "Al", "N", "Al", "N", "Al", "N", "Al", "N", "In", "N", "Al", "N", "Al", "N", "Al", "N", "Al", "N", "In", "N", "Al", "N", "Al", "N"], "positions_A": [[0.0, 1.837, 1.278], [0.0, 1.837, 3.195], [1.591, 0.919, 3.834], [1.591, 0.919, 0.639], [0.0, 1.837, 6.39], [0.0, 1.837, 8.307], [1.591, 0.919, 8.946], [1.591, 0.919, 5.751], [-1.591, 4.593, 1.278], [-1.591, 4.593, 3.195], [0.0, 3.674, 3.834], [0.0, 3.674, 0.639], [-1.591, 4.593, 6.39], [-1.591, 4.593, 8.307], [0.0, 3.674, 8.946], [0.0, 3.674, 5.751], [3.182, 1.837, 1.278], [3.182, 1.837, 3.195], [4.773, 0.919, 3.834], [4.773, 0.919, 0.639], [3.182, 1.837, 6.39], [3.182, 1.837, 8.307], [4.773, 0.919, 8.946], [4.773, 0.919, 5.751], [1.591, 4.593, 1.278], [1.591, 4.593, 3.195], [3.182, 3.674, 3.834], [3.182, 3.674, 0.639], [1.591, 4.593, 6.39], [1.591, 4.593, 8.307], [3.182, 3.674, 8.946], [3.182, 3.674, 5.751]]}, "structure_after_relaxing": {"cell_A": [[6.364, 0.0, 0.0], [-3.182, 5.511, 0.0], [0.0, 0.0, 10.261]], "symbols": ["In", "N", "Al", "N", "Al", "N", "Al", "N", "Al", "N", "Al", "N", "Al", "N", "Al", "N", "In", "N", "Al", "N", "Al", "N", "Al", "N", "Al", "N", "In", "N", "Al", "N", "Al", "N"], "positions_A": [[-0.0, 1.834, 1.306], [-0.0, 1.836, 3.461], [1.603, 0.891, 3.937], [1.574, 0.777, 0.466], [-0.0, 1.843, 6.389], [-0.0, 1.852, 8.305], [1.583, 0.904, 8.876], [1.594, 0.895, 5.847], [-1.572, 4.61, 1.198], [-1.461, 4.681, 3.131], [0.0, 3.717, 3.866], [0.0, 3.8, 0.558], [-1.576, 4.587, 6.458], [-1.58, 4.581, 8.331], [0.0, 3.685, 8.922], [-0.0, 3.694, 5.791], [3.182, 1.816, 1.251], [3.182, 1.692, 3.383], [4.761, 0.891, 3.937], [4.79, 0.777, 0.466], [3.182, 1.82, 6.452], [3.182, 1.837, 8.354], [4.781, 0.904, 8.876], [4.77, 0.895, 5.847], [1.572, 4.61, 1.198], [1.461, 4.681, 3.131], [3.182, 3.719, 3.877], [3.182, 3.816, 0.589], [1.576, 4.587, 6.458], [1.58, 4.581, 8.331], [3.182, 3.694, 8.915], [3.182, 3.674, 6.004]]}}, "superlattice_before_relaxing": {"cell_A": [[6.364, 0.0, 0.0], [-3.182, 5.511, 0.0], [0.0, 0.0, 30.842]], "symbols": ["Al", "N", "Ga", "N", "Ga", "N", "Ga", "N", "Ga", "N", "Al", "N", "Ga", "N", "Ga", "N", "Ga", "N", "Ga", "N", "Ga", "N", "Ga", "N", "Ga", "N", "Ga", "N", "Ga", "N", "Ga", "N", "Al", "N", "Ga", "N", "Ga", "N", "Al", "N", "Ga", "N", "Ga", "N", "Ga", "N", "Ga", "N", "In", "N", "Al", "N", "Al", "N", "Al", "N", "Al", "N", "Al", "N", "Al", "N", "Al", "N", "In", "N", "Al", "N", "Al", "N", "Al", "N", "Al", "N", "In", "N", "Al", "N", "Al", "N", "In", "N", "Al", "N", "Al", "N", "Al", "N", "In", "N", "Al", "N", "Al", "N", "In", "N"], "positions_A": [[0.0, 1.84, 1.289], [0.0, 1.879, 3.19], [1.584, 0.922, 3.846], [1.553, 0.937, 0.676], [0.0, 1.844, 6.422], [0.0, 1.839, 8.37], [1.587, 0.919, 9.016], [1.589, 0.919, 5.796], [-1.587, 4.592, 1.289], [-1.556, 4.574, 3.244], [0.0, 3.668, 3.84], [0.0, 3.633, 0.67], [-1.582, 4.589, 6.421], [-1.586, 4.593, 8.376], [0.0, 3.671, 9.018], [0.0, 3.671, 5.739], [3.182, 1.836, 1.28], [3.182, 1.838, 3.225], [4.78, 0.922, 3.846], [4.811, 0.937, 0.676], [3.182, 1.835, 6.431], [3.182, 1.834, 8.385], [4.777, 0.919, 9.016], [4.775, 0.919, 5.796], [1.587, 4.592, 1.289], [1.556, 4.574, 3.244], [3.182, 3.676, 3.855], [3.182, 3.677, 0.654], [1.582, 4.589, 6.421], [1.586, 4.593, 8.376], [3.182, 3.676, 9.005], [3.182, 3.674, 5.805], [0.0, 1.84, 11.589], [0.0, 1.879, 13.49], [1.584, 0.922, 14.146], [1.553, 0.937, 10.976], [-1.587, 4.592, 11.59], [-1.556, 4.574, 13.545], [0.0, 3.668, 14.14], [0.0, 3.633, 10.97], [3.182, 1.836, 11.58], [3.182, 1.838, 13.525], [4.78, 0.922, 14.146], [4.811, 0.937, 10.976], [1.587, 4.592, 11.59], [1.556, 4.574, 13.545], [3.182, 3.676, 14.155], [3.182, 3.677, 10.955], [-0.0, 1.834, 16.756], [-0.0, 1.836, 18.912], [1.603, 0.891, 19.387], [1.574, 0.777, 15.917], [0.0, 1.843, 21.839], [-0.0, 1.852, 23.755], [1.583, 0.904, 24.327], [1.594, 0.895, 21.297], [-1.572, 4.61, 16.648], [-1.461, 4.681, 18.581], [-0.0, 3.717, 19.317], [0.0, 3.8, 16.008], [-1.576, 4.587, 21.908], [-1.58, 4.581, 23.782], [0.0, 3.685, 24.372], [0.0, 3.694, 21.242], [3.182, 1.816, 16.702], [3.182, 1.692, 18.833], [4.761, 0.891, 19.387], [4.79, 0.777, 15.917], [3.182, 1.82, 21.902], [3.182, 1.837, 23.804], [4.781, 0.904, 24.327], [4.77, 0.895, 21.297], [1.572, 4.61, 16.648], [1.461, 4.681, 18.581], [3.182, 3.719, 19.328], [3.182, 3.816, 16.039], [1.576, 4.587, 21.908], [1.58, 4.581, 23.782], [3.182, 3.694, 24.366], [3.182, 3.674, 21.455], [-0.0, 1.834, 27.017], [-0.0, 1.836, 29.173], [1.603, 0.891, 29.648], [1.574, 0.777, 26.178], [-1.572, 4.61, 26.909], [-1.461, 4.681, 28.842], [-0.0, 3.717, 29.577], [0.0, 3.8, 26.269], [3.182, 1.816, 26.962], [3.182, 1.692, 29.094], [4.761, 0.891, 29.648], [4.79, 0.777, 26.178], [1.572, 4.61, 26.909], [1.461, 4.681, 28.842], [3.182, 3.719, 29.588], [3.182, 3.816, 26.3]]}, "superlattice_after_relaxing": {"cell_A": [[6.364, 0.0, 0.0], [-3.182, 5.511, 0.0], [0.0, 0.0, 30.842]], "symbols": ["Al", "N", "Ga", "N", "Ga", "N", "Ga", "N", "Ga", "N", "Al", "N", "Ga", "N", "Ga", "N", "Ga", "N", "Ga", "N", "Ga", "N", "Ga", "N", "Ga", "N", "Ga", "N", "Ga", "N", "Ga", "N", "Al", "N", "Ga", "N", "Ga", "N", "Al", "N", "Ga", "N", "Ga", "N", "Ga", "N", "Ga", "N", "In", "N", "Al", "N", "Al", "N", "Al", "N", "Al", "N", "Al", "N", "Al", "N", "Al", "N", "In", "N", "Al", "N", "Al", "N", "Al", "N", "Al", "N", "In", "N", "Al", "N", "Al", "N", "In", "N", "Al", "N", "Al", "N", "Al", "N", "In", "N", "Al", "N", "Al", "N", "In", "N"], "positions_A": [[-0.0, 1.838, 1.253], [0.0, 1.883, 3.172], [1.578, 0.923, 3.851], [1.554, 0.909, 0.667], [-0.0, 1.839, 6.425], [0.0, 1.838, 8.367], [1.588, 0.921, 9.002], [1.586, 0.919, 5.798], [-1.565, 4.589, 1.341], [-1.545, 4.572, 3.281], [-0.0, 3.659, 3.863], [-0.0, 3.647, 0.617], [-1.585, 4.588, 6.411], [-1.587, 4.596, 8.364], [0.0, 3.673, 8.994], [-0.0, 3.663, 5.752], [3.182, 1.801, 1.303], [3.182, 1.82, 3.244], [4.786, 0.923, 3.851], [4.81, 0.909, 0.667], [3.182, 1.833, 6.42], [3.182, 1.833, 8.372], [4.776, 0.921, 9.002], [4.778, 0.919, 5.798], [1.565, 4.589, 1.341], [1.545, 4.572, 3.281], [3.182, 3.667, 3.847], [3.182, 3.674, 0.835], [1.585, 4.588, 6.411], [1.587, 4.596, 8.364], [3.182, 3.676, 8.98], [3.182, 3.67, 5.799], [0.0, 1.851, 11.561], [0.0, 1.901, 13.46], [1.579, 0.915, 14.072], [1.555, 0.943, 10.963], [-1.588, 4.589, 11.551], [-1.559, 4.568, 13.493], [-0.0, 3.694, 14.108], [-0.0, 3.637, 10.939], [3.182, 1.849, 11.561], [3.182, 1.864, 13.514], [4.785, 0.915, 14.072], [4.809, 0.943, 10.963], [1.588, 4.589, 11.551], [1.559, 4.568, 13.493], [3.182, 3.71, 14.146], [3.182, 3.68, 10.922], [-0.0, 1.852, 16.789], [-0.0, 1.838, 18.938], [1.603, 0.893, 19.413], [1.573, 0.78, 15.98], [-0.0, 1.841, 21.855], [0.0, 1.85, 23.759], [1.585, 0.901, 24.325], [1.592, 0.894, 21.312], [-1.563, 4.613, 16.693], [-1.454, 4.682, 18.612], [-0.0, 3.716, 19.351], [-0.0, 3.81, 16.01], [-1.578, 4.585, 21.921], [-1.58, 4.579, 23.784], [0.0, 3.685, 24.372], [-0.0, 3.692, 21.261], [3.182, 1.819, 16.746], [3.182, 1.696, 18.868], [4.761, 0.893, 19.413], [4.791, 0.78, 15.98], [3.182, 1.819, 21.912], [3.182, 1.836, 23.804], [4.78, 0.901, 24.325], [4.772, 0.894, 21.312], [1.562, 4.613, 16.693], [1.454, 4.682, 18.612], [3.182, 3.725, 19.348], [3.182, 3.827, 16.129], [1.578, 4.585, 21.921], [1.58, 4.579, 23.784], [3.182, 3.692, 24.366], [3.182, 3.674, 21.466], [0.001, 1.832, 26.993], [0.0, 1.835, 29.132], [1.598, 0.89, 29.611], [1.577, 0.774, 26.167], [-1.572, 4.608, 26.896], [-1.461, 4.677, 28.819], [-0.0, 3.711, 29.543], [0.0, 3.8, 26.257], [3.182, 1.815, 26.951], [3.182, 1.689, 29.074], [4.767, 0.89, 29.611], [4.788, 0.774, 26.167], [1.572, 4.608, 26.896], [1.461, 4.678, 28.819], [3.182, 3.718, 29.563], [3.182, 3.815, 26.289]]}, "run_times": ["r²SCAN+rVV10 relaxation of the 32-atom cell in our DFT code (32 atoms): 11 s on 16 vCPUs (AMD EPYC).", "HSE06 levels of the 32-atom cell in our DFT code (32 atoms): 21 s on 16 vCPUs (AMD EPYC).", "r²SCAN+rVV10 relaxation of a random cell of 256 atoms in our DFT code, 12 runs (256 atoms): 112 to 418 s each on 32 vCPUs (AMD EPYC, Intel Xeon).", "HSE06 levels of a random cell of 256 atoms in our DFT code, 12 runs (256 atoms): 11 to 21 s each on one H200."]}